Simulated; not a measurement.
{"material": "A free film of monoclinic (P2₁/c) Hf0.5Zr0.5O2 with (-111) faces, 6 layers of cations thick, at its crystal's own lattice, bare, doped with 1 × (1 Si for Hf) in the cell", "series": ["A free film of a compound in the phase monoclinic (P2₁/c) with (-111) faces, 6 layers of cations thick, at its crystal's own lattice, bare, doped with 1 × (1 Si for the host's cation) in the cell. What changes is the compound.", "A free film of monoclinic (P2₁/c) Hf0.5Zr0.5O2 with (-111) faces, 6 layers of cations thick, at its crystal's own lattice, bare, doped with 1 × (a dopant's neutral group) in the cell. What changes is the dopant.", "A free film of monoclinic (P2₁/c) Hf0.5Zr0.5O2 with (-111) faces, 6 layers of cations thick, at its crystal's own lattice, with both faces ended alike, doped with 1 × (1 Si for Hf) in the cell. What changes is the ending.", "A free film of monoclinic (P2₁/c) Hf0.5Zr0.5O2 with (-111) faces, 6 layers of cations thick, at its crystal's own lattice, bare, doped with 1 × (1 Si for Hf) in the cell. What changes is the cell, in which a larger one dilutes the dopants.", "A free film of Hf0.5Zr0.5O2, 6 layers of cations thick, with 4 in each, at its crystal's own lattice, doped with 1 × (1 Si for Hf) in the cell. What changes is the phase and its face."], "method": "Plane-wave PAW DFT in VASP 6.6.1, with static nuclei and a 600 eV cutoff, on a neutral periodic film of Zr12Hf11SiO48 with 14 Å of vacuum and a dipole correction. It was cut from the crystal's r²SCAN+rVV10 structure (indexed on a cell of 5.107, 5.209 and 5.268 Å at 90.0°, 99.2° and 90.0°), with a face of 6.726 × 7.295 Å at 63.6°. Hf and Zr fill alternate planes, which cross the film. Energies are on a 1×2 k-mesh that is shifted off Γ. Levels are on a 2×2 one with Γ, which can miss a band's edge, and so are HSE06's energies, as differences from r²SCAN+rVV10's. One-shot HSE06 is HSE06's energy and levels on r²SCAN+rVV10's orbitals, without self-consistency. There is no vibrational energy, substrate or electrode. The cell has 24 cation sites, 4 in each layer, so the dopants aren't dilute. At each depth the learned potential PET-MAD, with an electrostatic term of ours, searched their sites and surroundings, from the undoped film's r²SCAN+rVV10 structure. The dopants stay in the named layers of cations, or for an anion beside them, and anything that only balances their charge may lie about a layer further. The middle is only 2 layers under a face's, so it isn't the bulk. It is both central layers, which dopants may share, so the sign of the vacuum's step there can depend on which the search took. A dopant may also take a Zr's place, and that Zr then takes a nearby Hf's in its layer. r²SCAN+rVV10 relaxed the lowest few, with every atom free and steps from PET-MAD, and the other functionals' values are single points on the lowest that keeps the phase, or failing that the lowest. For the solution energy the undoped film takes up 1 cation of α-cristobalite and gives off 1 cation of monoclinic HfO2. By our own mark, a doped film keeps its phase if the bonds of the half of its cations that lie furthest from the dopants are, as vectors, within 0.16 Å of the undoped film's on average.", "known_errors": ["r²SCAN+rVV10's segregation energies, against 4 estimated from annealed surfaces (Y in ZrO2 and Al2O3, Ca in MgO and Mg in Al2O3): 143% off on average (our mark is 50%), and 3 are too large in size; 4 of 4 have the right sign. This missed our marks. Their trends across dopants, and the solution energies, are unchecked.", "The crystals' ionisation energies in HSE06, one-shot or self-consistent, against 9 from photoemission on oxides and GaN: 7% off on average (our mark is 10%), and 3 are too large in size; the changes between them are 71% off (mark 50%), and 24 of 27 go the right way. This missed our marks.", "A search with twice the effort, from another seed, found a lower form, by over 0.05 eV a cell, in 3 of 35 of the dopants' depths that keep their phase. The largest gain was 1.05 eV a cell, or 70% of their mean solution energy.", "In PBEsol, Quantum ESPRESSO's energies for each area differ from VASP's by 1.1% on average, in 82 of our bare films.", "On average over the 306 of our bare Hf0.5Zr0.5O2 films that had both, one-shot HSE06 differs from self-consistent HSE06 by 0.2% in the energy for each area, +0.05 eV (+0.6%) in the ionisation energy and +0.13 eV (+2.4%) in the gap.", "A dopant's own empty level may be further off. One-shot gaps are wider than self-consistent ones by 10% in TiO2, 32% in CeO2, and within 5% of them in our other compounds that had both.", "A doped film often has several nearly tied forms, and which is lowest can change the vacuum's step by 1 eV, or as much as its whole size."], "thickness_at_the_crystal's_density_nm": 1.89, "segregation_energy_eV_per_Si": {"about": "The film's energy with the dopants there, over that with them in its middle.", "in the top layer": {"r²SCAN+rVV10": -1.154, "r²SCAN": -1.113, "PBEsol": -1.077, "LDA": -1.105, "one-shot HSE06": -1.178, "methods_agree_on_the_sign": "yes"}, "in the second layer": {"r²SCAN+rVV10": -0.035, "r²SCAN": -0.019, "PBEsol": -0.014, "LDA": -0.022, "one-shot HSE06": 0.007, "methods_agree_on_the_sign": "too close to tell"}}, "about_the_edges": "Against the vacuum beside each face. The film's own edges are its last filled and first empty levels, wherever in the film they lie.", "the_undoped_film's_own_edges_eV": {"r²SCAN+rVV10": {"top": {"ionisation_energy": 6.82, "electron_affinity": 2.87}, "bottom": {"ionisation_energy": 6.84, "electron_affinity": 2.89}, "gap": 3.95}, "one-shot HSE06": {"top": {"ionisation_energy": 7.57, "electron_affinity": 2.43}, "bottom": {"ionisation_energy": 7.59, "electron_affinity": 2.44}, "gap": 5.15}}, "about_the_sites": "Coordinations are Hoppe's effective ones, with their weighted bond lengths, and charges are Bader's.", "with_the_dopants": {"in the top layer": {"search": "PET-MAD relaxed 178 starts, of which 0 left the phase, and r²SCAN+rVV10 relaxed 3. Of PET-MAD's starts, 4 came from the forms that like dopants or hosts take. The others ended +0.04 and +0.04 eV from this one.", "r²SCAN+rVV10_change_in_the_bonds_far_from_them_A": 0.01, "that_change_in_each_layer_from_the_top_A": [0.6, 0.12, 0.05, 0.02, 0.01, 0.01], "solution_energy_eV_per_Si": {"r²SCAN+rVV10": 0.95, "r²SCAN": 1.04, "PBEsol": 0.922, "LDA": 0.843, "one-shot HSE06": 1.04, "methods_agree_on_the_sign": "yes"}, "change_from_the_undoped_film_in_the_top's_vacuum_over_the_bottom's_eV": {"r²SCAN+rVV10": 0.72, "r²SCAN": 0.73, "PBEsol": 0.68, "LDA": 0.67}, "the_film's_own_edges_eV": {"r²SCAN+rVV10": {"top": {"ionisation_energy": 7.54, "electron_affinity": 3.57}, "bottom": {"ionisation_energy": 6.83, "electron_affinity": 2.87}, "gap": 3.97}, "one-shot HSE06": {"top": {"ionisation_energy": 8.29, "electron_affinity": 3.12}, "bottom": {"ionisation_energy": 7.58, "electron_affinity": 2.41}, "gap": 5.17}}, "r²SCAN+rVV10_sites": [{"what": "Si", "depth_under_the_top_layer_A": 0.2, "coordination": 4.0, "bond_A": 1.643, "bader_charge_e": 3.2}]}, "in the second layer": {"search": "PET-MAD relaxed 181 starts, of which 0 left the phase, and r²SCAN+rVV10 relaxed 3. Of PET-MAD's starts, 6 came from the forms that like dopants or hosts take. The others ended +0.00 and +0.01 eV from this one.", "r²SCAN+rVV10_change_in_the_bonds_far_from_them_A": 0.04, "that_change_in_each_layer_from_the_top_A": [0.19, 0.43, 0.16, 0.06, 0.03, 0.02], "solution_energy_eV_per_Si": {"r²SCAN+rVV10": 2.069, "r²SCAN": 2.133, "PBEsol": 1.985, "LDA": 1.926, "one-shot HSE06": 2.225, "methods_agree_on_the_sign": "yes"}, "change_from_the_undoped_film_in_the_top's_vacuum_over_the_bottom's_eV": {"r²SCAN+rVV10": -0.4, "r²SCAN": -0.4, "PBEsol": -0.35, "LDA": -0.35}, "the_film's_own_edges_eV": {"r²SCAN+rVV10": {"top": {"ionisation_energy": 6.42, "electron_affinity": 2.69}, "bottom": {"ionisation_energy": 6.83, "electron_affinity": 3.1}, "gap": 3.73}, "one-shot HSE06": {"top": {"ionisation_energy": 7.17, "electron_affinity": 2.23}, "bottom": {"ionisation_energy": 7.58, "electron_affinity": 2.63}, "gap": 4.94}}, "r²SCAN+rVV10_sites": [{"what": "Si", "depth_under_the_top_layer_A": 2.94, "coordination": 3.9, "bond_A": 1.67, "bader_charge_e": 3.19}]}, "in the middle": {"search": "PET-MAD relaxed 195 starts, of which 0 left the phase, and r²SCAN+rVV10 relaxed 3. Of PET-MAD's starts, 7 came from the forms that like dopants or hosts take. The others ended +0.04 and +0.07 eV from this one.", "r²SCAN+rVV10_change_in_the_bonds_far_from_them_A": 0.08, "that_change_in_each_layer_from_the_top_A": [0.06, 0.08, 0.15, 0.41, 0.16, 0.09], "solution_energy_eV_per_Si": {"r²SCAN+rVV10": 2.104, "r²SCAN": 2.152, "PBEsol": 1.999, "LDA": 1.948, "one-shot HSE06": 2.218, "methods_agree_on_the_sign": "yes"}, "change_from_the_undoped_film_in_the_top's_vacuum_over_the_bottom's_eV": {"r²SCAN+rVV10": -0.44, "r²SCAN": -0.44, "PBEsol": -0.39, "LDA": -0.39}, "the_film's_own_edges_eV": {"r²SCAN+rVV10": {"top": {"ionisation_energy": 6.39, "electron_affinity": 2.79}, "bottom": {"ionisation_energy": 6.84, "electron_affinity": 3.25}, "gap": 3.6}, "one-shot HSE06": {"top": {"ionisation_energy": 7.14, "electron_affinity": 2.34}, "bottom": {"ionisation_energy": 7.6, "electron_affinity": 2.79}, "gap": 4.8}}, "r²SCAN+rVV10_sites": [{"what": "Si", "depth_under_the_top_layer_A": 9.26, "coordination": 4.0, "bond_A": 1.672, "bader_charge_e": 3.19}]}}, "r²SCAN+rVV10_structure_with_the_dopants_in_the_top_layer": {"cell_A": [[6.726, 0.0, 0.0], [3.239, 6.537, 0.0], [0.0, 0.0, 32.2]], "fractional_positions": {"O": "0.4865 0.8547 0.7825; 0.2878 0.5300 0.7793; 0.8651 0.0193 0.7632; 0.8516 0.4253 0.7556; 0.1472 0.0983 0.7318; 0.4830 0.1709 0.7224; 0.0261 0.6869 0.7180; 0.4691 0.7358 0.7087; 0.7838 0.2390 0.6886; 0.1459 0.3599 0.6729; 0.6953 0.8822 0.6677; 0.3877 0.5193 0.6491; 0.1186 0.9008 0.6468; 0.7913 0.5472 0.6264; 0.3517 0.0707 0.6211; 0.7236 0.1780 0.6103; 0.0796 0.6152 0.5873; 0.4482 0.7267 0.5766; 0.0067 0.2502 0.5706; 0.6896 0.8960 0.5544; 0.4149 0.2733 0.5449; 0.0919 0.9227 0.5288; 0.6559 0.4422 0.5232; 0.0128 0.5595 0.5109; 0.3903 0.9735 0.4898; 0.7509 0.0953 0.4788; 0.3078 0.6203 0.4724; 0.9934 0.2650 0.4572; 0.7170 0.6406 0.4450; 0.3953 0.2909 0.4311; 0.9580 0.8122 0.4250; 0.3137 0.9335 0.4128; 0.6931 0.3406 0.3919; 0.0574 0.4618 0.3809; 0.6105 0.9902 0.3741; 0.3001 0.6321 0.3603; 0.0211 0.0104 0.3467; 0.7032 0.6596 0.3331; 0.2613 0.1830 0.3264; 0.6176 0.2936 0.3143; 0.0083 0.7028 0.2947; 0.3615 0.8362 0.2840; 0.9134 0.3624 0.2779; 0.5949 0.0032 0.2543; 0.3269 0.3644 0.2445; 0.0190 0.0367 0.2345; 0.5599 0.5458 0.2312; 0.9350 0.6755 0.2175", "Hf": "0.2539 0.7967 0.7560; 0.5057 0.2141 0.6585; 0.4699 0.7582 0.6454; 0.8079 0.5870 0.5603; 0.7680 0.1361 0.5474; 0.1114 0.9557 0.4621; 0.0700 0.5056 0.4491; 0.4146 0.3238 0.3649; 0.3780 0.8694 0.3503; 0.7257 0.6897 0.2624; 0.6784 0.2482 0.2536", "Zr": "0.1726 0.3866 0.7417; 0.6738 0.8684 0.7371; 0.0265 0.6654 0.6503; 0.9974 0.2090 0.6368; 0.3348 0.0331 0.5520; 0.2909 0.5846 0.5391; 0.6366 0.4026 0.4544; 0.5945 0.9525 0.4408; 0.9407 0.7727 0.3563; 0.8969 0.3251 0.3433; 0.2380 0.1400 0.2618; 0.1894 0.6907 0.2442", "Si": "0.8768 0.2076 0.7368"}}, "run_times": ["a crystal's r²SCAN+rVV10 relaxation in VASP, with steps from PET-MAD, 2 runs (12 atoms): 255 to 473 s each on 16 vCPUs (AMD EPYC).", "a search of the faces with the learned potential PET-MAD, 2 runs (72 atoms): 281 to 416 s each on 16 vCPUs (AMD EPYC, Intel Xeon).", "a film's r²SCAN+rVV10 relaxation in VASP, with steps from PET-MAD, 10 runs (72 atoms): 932 to 1,496 s each on 16 vCPUs (AMD EPYC, Intel Xeon).", "a search of the dopants' sites with the learned potential PET-MAD, 6 runs (72 atoms): 134 to 235 s each on 32 vCPUs (AMD EPYC, Intel Xeon).", "a search of the dopants' sites with the learned potential PET-MAD, 5 runs (72 atoms): 71 to 91 s each on 8 vCPUs (AMD EPYC, Intel Xeon).", "a film's single points in VASP, in r²SCAN+rVV10, r²SCAN, PBEsol and the LDA, with Bader's charges by critic2, 4 runs (72 atoms): 1,366 to 1,616 s each on 16 vCPUs (AMD EPYC).", "a film's one-shot HSE06 single point in VASP, after one in r²SCAN+rVV10, 4 runs (72 atoms): 952 to 1,655 s each on 32 vCPUs (AMD EPYC, Intel Xeon).", "a crystal's single points in VASP, in r²SCAN+rVV10, r²SCAN, PBEsol and the LDA, with Bader's charges by critic2, 2 runs (12 atoms): 203 to 233 s each on 8 vCPUs (AMD EPYC).", "a crystal's one-shot HSE06 single point in VASP, after one in r²SCAN+rVV10, 3 runs (12 atoms): 104 to 269 s each on 8 vCPUs (AMD EPYC).", "a crystal's r²SCAN+rVV10 relaxation in VASP, with steps from PET-MAD (12 atoms): 447 s on 8 vCPUs (AMD EPYC).", "a crystal's single points in VASP, in r²SCAN+rVV10, r²SCAN, PBEsol and the LDA, with Bader's charges by critic2 (12 atoms): 176 s on 16 vCPUs (AMD EPYC)."]}